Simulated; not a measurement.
{"formula": "Ca2YMoO6", "space_group": "C2/m", "property": "band gap", "method": {"name": "HSE06, without phonons or spin–orbit coupling", "program": "dft", "known_error": "In our one test on a magnet of a 4d or 5d metal HSE06's gap was about 2 eV wider than the measured one, and in 44 magnetic insulators of 3d metals it missed by 0.7 eV on average."}, "notes": ["Whether the gap is direct is judged in the zone of the magnetic cell, which is twice as large as the crystal's primitive cell and folds its bands.", "An atomic sphere holds only a third to three quarters of a 4d or 5d ion's spin.", "The remaining notes are on the crystal's structure and ground state.", "The gap in r²SCAN+U may be too narrow, but a U on Mo or W can also open a gap in a crystal that is really a metal.", "r²SCAN+U can choose the wrong magnetic order, or give one to a crystal that really has none.", "A U can give moments to a compound with one d electron that really has none, as it does the metal SrVO₃, and VO₂, whose ions really pair."], "caution": "Some of these results are doubtful; see the notes after them.", "values": {"band_gap_eV": 1.67, "gap_type": "indirect", "least_direct_gap_eV": 1.72, "sizes_of_the_largest_moments_within_atomic_spheres_μB": {"Mo": 0.52}}, "structure": {"cell": {"a": 9.727, "b": 5.789, "c": 5.696, "beta": 124.86}, "sites": [["Ca", "4i", 0.2479, 0, 0.7145], ["Y", "2a", 0, 0, 0], ["Mo", "2d", 0, 0.5, 0.5], ["O", "4i", 0.2758, 0, 0.1566], ["O", "8j", 0.0689, 0.2597, 0.3331]], "relaxed_in": "r²SCAN+U (U = 2.7 eV on Mo)", "starting_structure": "a calculated one from the Alexandria database"}, "ground_state": {"method": "r²SCAN+U", "program": "dft", "energy_above_hull_meV_per_atom": 53, "band_gap_eV": 1.3, "magnetic_order": "antiferromagnetic"}, "notes_on_the_results": {"notes": ["HSE06 can hold up moments and open a false gap in a compound of a 4d or 5d metal that is really a metal, as many ruthenates and molybdates are."]}, "run_times": {"this_property": ["HSE06 single point with band energies, 2 runs (20 atoms, 36 k-points, bands at 8 k-points, spin-polarised): 83 to 96 s each on 16 vCPUs (AMD EPYC).", "PBEsol+U single point, 2 runs (20 atoms, 12 k-points, spin-polarised): 10 to 15 s each on 4 vCPUs (Intel Xeon).", "PBEsol+U search for the lowest filling of the orbitals (20 atoms, 12 k-points, spin-polarised, light settings): 64 s on 4 vCPUs (Intel Xeon).", "Together these used 54 vCPU-minutes."]}}